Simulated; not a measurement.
{"material": "amorphous Al₉₀Nb₁₀ oxide", "family": "optical oxide films and glasses", "design": {"base": "Al", "second": "Nb", "second_percent": 10, "third": null, "third_percent": 0, "fourth": null, "fourth_percent": 0}, "nominal_atomic_percent": {"Al": 34.62, "Nb": 3.85, "O": 61.54}, "method": "The learned potential PET-MAD-S 1.6 cooled 6 melts of about 99 atoms (starting temperature 3100 to 3500 K) at 68 to 76 K/ps, with its pressure corrected to DFT's, to 45% of their starting temperature, and then to 300 K in a few ps. r²SCAN+rVV10 then relaxed each glass's atoms and volume at 0 K. Springs kept the hot anions from pairing. So fast a quench leaves more disorder than a real glass has, and the composition may really crystallise or unmix. VASP then calculated the cells in r²SCAN+rVV10 at one k-point, without spin. A cell counts as relaxed if no force is over 0.15 eV/Å. A learned potential proposes how the ions follow a strain or a field, and directions in which it slides are pinned. That can leave one cell's modulus a fifth too high. The moduli are Voigt's averages, an upper bound. Neighbours are counted within 1.32 times the cation's usual distance to its three nearest anions, and their means are over the cations. The mean bond length averages each kind of bond's median. The formation energy is from the elements' crystals and molecules, whose runs had their own cutoff and k-meshes, with no correction. The electrons' responses are plain r²SCAN's. The spectrum is of independent electrons on a finer mesh, with the empty bands raised by HSE06's shift. Tauc's line is fitted where α is 30,000 to 200,000 per cm, and no gap is given where it ends well below the cells' lowest transitions. The index is at 633 nm, from ε∞ in a finite field, with that spectrum's dispersion.", "check_against_measurements": {"summary": "Against measurements on dense films and bulk glasses of oxides and oxynitrides, this method's mean error, and its root-mean-square error in a change, were: density 1% low and 5% (45 cases); Young's modulus 18% low and 21% (29 cases); index 1% high and 3% (34 cases); dielectric constant κ 3% low and 37% (76 cases); Tauc gap 13% low and 23% (31 cases, and 1 with no value). Over amorphous materials of all sorts, they were 1% high and 2% for 50 bond lengths, and 1% high and 13% for 53 coordination numbers. No formation energy or thermal conductivity was compared.", "properties": {"density": {"bar": "met", "least_change_taken_as_resolved": "12%"}, "Young's modulus": {"bar": "missed, with an error in a change of 21% (23% among films), against a bar of 11% and 64% for predicting no change", "least_change_taken_as_resolved": "26%"}, "refractive index": {"bar": "missed, with an error in a change of 4.1% among films, against a bar of 3.5% and 19% for predicting no change", "least_change_taken_as_resolved": "7%"}, "dielectric constant κ": {"bar": "missed, with an error in a change of 37% (45% among films), against a bar of 15% and 90% for predicting no change", "least_change_taken_as_resolved": "57%"}, "Tauc gap": {"bar": "missed, with an error in a change of 23%, against a bar of 9% and 39% for predicting no change", "least_change_taken_as_resolved": "26%"}, "mean bond length": {"bar": "missed, with an error in a change of 2.7% among films, against a bar of 2% and 22% for predicting no change", "least_change_taken_as_resolved": "4%"}, "mean coordination number": {"bar": "missed, with an error in a change of 13% (15% among films), against a bar of 10% and 69% for predicting no change", "least_change_taken_as_resolved": "17%"}}}, "density_g_per_cm3": {"mean": 3.453, "standard_error": 0.026, "cells": 6}, "youngs_modulus_gpa": {"mean": 155.525, "standard_error": 2.869, "cells": 6}, "refractive_index": {"mean": 1.76, "standard_error": 0.01, "cells": 4}, "static_dielectric_constant": {"mean": 9.532, "standard_error": 0.313, "cells": 4}, "tauc_gap_ev": {"mean": 4.388, "standard_error": 0.112, "cells": 4}, "mean_coordination": {"mean": 4.732, "standard_error": 0.038, "cells": 6}, "mean_bond_length_angstrom": {"mean": 1.833, "standard_error": 0.005, "cells": 6}, "formation_energy_ev_per_atom": {"mean": -3.181, "standard_error": 0.003, "cells": 6}, "reuss_lower_bound_on_youngs_modulus_gpa": 146.414, "neighbours": {"Al": {"O": {"number": 4.629, "median_distance_angstrom": 1.811}}, "Nb": {"O": {"number": 5.652, "median_distance_angstrom": 1.99}}, "O": {"Al": {"number": 2.6, "median_distance_angstrom": 1.811}, "Nb": {"number": 0.356, "median_distance_angstrom": 1.99}}}, "spectrum": {"note": "Near and below the gap it includes the defect states that so fast a quench leaves.", "photon_energy_ev": [3.4, 3.9, 4.4, 4.9, 5.4, 5.9, 6.4, 6.9, 7.4], "epsilon_2": [0.0, 0.0, 0.021, 0.11, 0.375, 0.73, 1.078, 1.374, 1.316]}, "notes_on_the_results": {"remarks": ["HSE06's highest filled and lowest empty levels at Γ, which may be a defect's, lie 4.19, 4.38, 4.65, 4.45 eV apart in the cells. It puts the six levels on each side of the gap 1.19 eV further apart, on average, than r²SCAN does.", "Tauc's line is fitted to the cells' mean r²SCAN spectrum of independent electrons, raised by that much, where α is 30,000 to 200,000 cm⁻¹. α first reaches 10,000 cm⁻¹ at 4.85 eV and 100,000 cm⁻¹ at 5.85 eV.", "The cells' own indices are 1.756, 1.786, 1.762, 1.737, and those cells' mean density is 3.454 g/cm³."]}, "run_times": ["melt and quench on the learned potential PET-MAD-S 1.6 (with VASP's single points, to correct its pressure), 6 runs (98 to 99 atoms): 4,561 to 5,351 s each on 4 vCPUs (AMD EPYC).", "r²SCAN+rVV10 relaxation in VASP, 6 runs (98 to 99 atoms): 218 to 415 s each on 16 vCPUs (AMD EPYC, Intel Xeon).", "r²SCAN response to a field in VASP, 4 runs (98 to 99 atoms): 583 to 1,264 s each on 16 vCPUs (AMD EPYC, Intel Xeon).", "r²SCAN+rVV10 force constants in VASP, 4 runs (98 to 99 atoms): 360 to 548 s each on 16 vCPUs (AMD EPYC, Intel Xeon).", "r²SCAN+rVV10 elastic constants in VASP, 6 runs (98 to 99 atoms): 562 to 898 s each on 16 vCPUs (AMD EPYC, Intel Xeon).", "HSE06 levels in VASP, 4 runs (98 to 99 atoms): 127 to 207 s each on 16 vCPUs (AMD EPYC, Intel Xeon).", "r²SCAN optical spectrum in VASP, 4 runs (98 to 99 atoms): 271 to 669 s each on 16 vCPUs (AMD EPYC, Intel Xeon)."]}